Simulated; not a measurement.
{"formula": "MnPd2Au9", "space_group": "P4/mmm", "property": "orbital make-up of the electronic states", "method": {"name": "r²SCAN, with Löwdin's projections of the states", "program": "our DFT code", "known_error": "In our tests on 61 crystals, our DFT code and VASP agreed within 0.05 eV on a centre and 1 point on a share nine times in ten, but another choice of orbitals often changes a share by 10 to 60% of itself, and typically moves a centre by 0.1 eV, or by 0.3 for an early metal's d and 0.7 for a metal's p."}, "notes": ["Our DFT code projects the states on free atoms' orbitals, made orthogonal by Löwdin's method, and our own script averages over energy, so counts and shares are approximate.", "A shell's centre is the mean energy of the middle 80% of its filled states, over all its element's atoms, and its marks are the means around their 10% and 90% points. Its count includes its share of the bonds, so a formally empty shell has one too.", "Energies are from the Fermi level, and states are counted down to −12 eV. A shell may have gaps between its marks, so its centre is a mean and needn't be a level. Weight in a distant band can pull a mark far out, and the centre too.", "Densities of states are of both spins, and are converged to about 5%, except beside narrow peaks and in dips. Those at the Fermi level are averaged over about 0.1 eV, so beside a steep edge they take in its tail.", "These states are calculated without spin–orbit coupling, which would split Au 5d.", "The remaining notes are on the crystal's structure and ground state.", "r²SCAN can give a metal moments that are too large, or that the real one lacks, and can choose the wrong order."], "caution": "Some of these results are doubtful; see the notes after them.", "structure": {"cell": {"a": 4.09, "c": 12.11}, "sites": [["Mn", "1a", 0, 0, 0], ["Pd", "2g", 0, 0, 0.3337], ["Au", "1c", 0.5, 0.5, 0], ["Au", "2e", 0, 0.5, 0.5], ["Au", "2h", 0.5, 0.5, 0.3337], ["Au", "4i", 0, 0.5, 0.1659]], "relaxed_in": "r²SCAN", "starting_structure": "a calculated one from the Alexandria database"}, "values": {"filled_shells": {"Mn 3d": {"electrons_per_atom": 5.4, "centre_eV": -3.74, "lower_mark_eV": -5.8, "upper_mark_eV": -2.3}, "Pd 4d": {"electrons_per_atom": 9.5, "centre_eV": -2.05, "lower_mark_eV": -4.9, "upper_mark_eV": -0.9}, "Au 5d": {"electrons_per_atom": 9.7, "centre_eV": -4.36, "lower_mark_eV": -6.3, "upper_mark_eV": -2.1}}, "states_at_the_fermi_level_per_eV_per_atom": 0.32, "mean_states_per_eV_per_atom_in_ranges_from_the_fermi_level": {"−1.5 to 0 eV": 0.82, "−0.3 to 0 eV": 0.34, "0 to 0.3 eV": 0.3, "0 to 1.5 eV": 0.34}, "shares_at_the_fermi_level_percent": {"Au 5d": 26, "Pd 4d": 11, "Mn 3d": 6, "the rest": 56}, "states_at_the_fermi_level_per_eV_per_atom_of_its_element": {"Mn 3d": 0.23, "Pd 4d": 0.22, "Au 5d": 0.11}}, "ground_state": {"method": "r²SCAN", "program": "our DFT code", "energy_above_hull_meV_per_atom": 24, "magnetic_order": "ferromagnetic"}, "notes_on_the_results": {"notes": ["Within 1.5 eV of the Fermi level the density of states, per eV and atom and averaged over about 0.1 eV, is highest (2.03) at the lower end of that range. Within 1.5 eV of the Fermi level it is lowest (0.28) at +0.40 eV.", "The rest of the states lies in shells that aren't named, such as most elements' outer s, or in no orbital, as between the atoms. At the Fermi level it is so large that the named shells are a poor description. Most metals' empty p shells aren't projected on, so their neighbours' counts and shares take in part of that weight."]}, "run_times": {"this_property": ["Our DFT code, r²SCAN single point with density of states, 2 runs (12 atoms, 1,536-point k-mesh for the density of states, spin-polarised): 72 s (243 k-points) and 77 s (845 k-points) on 16 vCPUs (AMD EPYC)."]}}